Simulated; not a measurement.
{"property": "binding of a point defect to a dislocation", "host": "CdTe", "host_structure": "zinc-blende", "dislocation": "Frank partial of interstitial type", "burgers_vector": "1/3⟨111⟩, 3.79 Å long", "line": "⟨110⟩", "fault_plane": "{111}", "core": "Cd core", "form": "a bonding that the learned potential proposed", "defect": "O in place of Te", "series": ["Substitutes for Te, and its vacancy, at the Frank partial of interstitial type (Cd core) in CdTe, by defect", "O in place of Te at the dislocations of CdTe, by dislocation"], "definition": "The defect's energy in the perfect crystal less that at its best place found at the core, each over the same cell without it, so that a positive value means attraction. The defect is defined by the atoms added and removed, and may take any shape. The main value has the Fermi level 65% of the way up each method's own gap, which is about as near to the middle as the clean cores stay neutral in HSE06, and on each side the charge that HSE06 makes stable there, among those found. The cores' own bands keep their filling.", "cell": "A periodic cell of 624 atoms, 18.5 Å long along the line, has two straight dislocations of opposite sign, joined by a ribbon of extrinsic stacking fault. Each lies 24 Å from the nearest other, and the cell was strained to cancel its mean stress, except along the line. The two cores are chemically unlike, and can carry opposite charges, which shifts each one's electrostatic potential. One dislocation takes the defect.", "method": "Plane-wave PAW DFT in our DFT code, at 0 K, with no vibrations or spin–orbit coupling. Every run has a cutoff of 330 eV (the middle of its fade, and below the program's default for many elements), with our DFT code's larger frozen core for Cd and Te, and Gaussian smearing of 0.01 eV. r²SCAN relaxed the structures, at its own lattice. The values in HSE06 and a dielectric-dependent r²SCAN hybrid (13.3% exact exchange, which is 1/ε∞ in r²SCAN) are single points on those. Each supercell's energy follows our DFT code's search for lower electronic states, magnetic ones included. The reference is a perfect supercell of 576 atoms with the same length along the line. Forces are under 0.02 eV/Å, at the k-point (¼, ¼, ¼). Charged cells have Kumagai and Oba's correction, with r²SCAN's static permittivity (a mean of 10.7), and the two cells are aligned by the potential at the atoms farthest from the cores. A charge counts only where our own test finds its carriers bound to the defect, and not spread through the cell or along a core. A carrier that only a hybrid's own relaxation would trap is missed.", "search": "At the core the learned potential PET-MAD made 62 relaxations, from unlike sites and from random leaps. At each charge of the main search another learned potential relaxed 42 starts. DFT relaxed 27 structures: the lowest of those and some sites picked for their strain or bonding, and at other charges its own lowest and some with a bond opened. The perfect crystal was searched likewise, with 10 in DFT.", "known_errors": "This kind of calculation missed its small check against measurements. In Si, r²SCAN binds neutral O 44% and neutral B 90% more strongly than measured, and neutral Au 53% more weakly, though measurements average over sites. A weaker check of sites, mostly against images of nitride alloys, passed with 9 of 10: in eight cases in GaN, AlN and diamond (four from one experiment) r²SCAN puts the solute on the observed side of the core, as its size alone would, and in GaN it picks the dislocation that gathers more Al, but not the one that gathers more Mg. Binding energies in other hosts, and the charge levels, are unchecked. In 15 repeats, a cell with 1.8 times the atoms changed r²SCAN's binding by 0.025 eV (3%) on average, and by up to 0.08 eV (20%) for a charged dopant in GaAs. In 5, a longer line changed it by 0.016 eV (1%) on average. In 29 random cases, two searches from different seeds, one twice as wide and neither with exchanges of atoms, gave main values within 0.05 eV in 25. For a vacancy and an interstitial in SiC they differed by 0.6 and 0.7 eV (19 and 66%). In 6 cases the energy at some charge differed by over 0.1 eV, so the other charges and the levels are less sure. On 67 bindings in 14 semiconductors, r²SCAN in VASP differed by 0.024 eV (2%) on average, and at most by 0.18 eV (43%), for Cu in InP. That leaves out five in which VASP ended in another spin state, and those in which it gave no value. In 58 tests of r²SCAN, PBEsol and RPBE on small cells, these settings gave forces within 0.5% of those at 600 eV with the default cores.", "charge": {"at_the_core": 0, "in_the_perfect_crystal": 0}, "binding_energy_eV": {"r²SCAN": 0.96, "HSE06": 1.0, "dielectric-dependent r²SCAN hybrid": 1.02}, "agreement": "All find attraction. They span 0.06 eV, or 6% of their mean size.", "by_charge": {"+2": {"r²SCAN at the core": "4 Cd at 2.22–2.25 Å, 0.0 μB, but not stable while the clean core is neutral, so the core itself may hold these carriers", "r²SCAN in the perfect crystal": "leaves holes in a band"}, "+1": {"r²SCAN at the core": "4 Cd at 2.21–2.25 Å, 1.0 μB, but not stable while the clean core is neutral, so the core itself may hold these carriers", "r²SCAN in the perfect crystal": "not calculated"}, "0": {"r²SCAN at the core": "4 Cd at 2.21–2.27 Å, 0.0 μB", "r²SCAN in the perfect crystal": "4 Cd at 2.28 Å, 0.0 μB", "binding_eV": {"r²SCAN": 0.96, "HSE06": 1.0}}, "−1": {"r²SCAN at the core": "not calculated", "r²SCAN in the perfect crystal": "4 Cd at 2.25–2.26 Å, 1.0 μB, and metastable, as freeing carriers to a band gains 0.24 eV"}, "−2": {"r²SCAN at the core": "changes the other dislocation's bonds, probably by passing carriers to it", "r²SCAN in the perfect crystal": "4 Cd at 2.24 Å, 0.0 μB, and metastable, as freeing carriers to a band gains 0.61 eV"}}, "charge_levels": {"about": "Transitions between the charges that count, in eV above the perfect crystal's valence edge, so with no shallow, hydrogen-like ones. HSE06 has only the charges that r²SCAN makes stable, or nearly so, in or near its gap, at the core or in the crystal. The core's are given only within the window in which the clean core stays neutral, as judged by the clean array's bands and by opening or forming a bond to trap two carriers, with like trials of one.", "r²SCAN": {"crystal's_gap": 1.17, "in_the_perfect_crystal": "none found", "window": [0.67, 1.15], "at_the_core": "none found", "binding_eV_with_the_Fermi_level_at_the_window's_ends": [0.96, 0.96]}, "HSE06": {"crystal's_gap": 1.52, "in_the_perfect_crystal": "none found", "window": [0.93, 1.49], "at_the_core": "none found", "binding_eV_with_the_Fermi_level_at_the_window's_ends": [1.0, 1.0]}}, "by_place": {"about": "r²SCAN's binding at each unlike place that it relaxed, with the charge 0 there and in the perfect crystal.", "columns": ["x from the core's middle (Å)", "y", "the clean site's volume (% over the crystal's)", "nearest atoms", "binding (eV)"], "rows": [[3.8, 0.5, -9.7, "4 Cd at 2.21–2.27 Å", 0.96], [3.9, 0.5, -9.3, "4 Cd at 2.21–2.27 Å", 0.94], [4.0, 0.6, -9.7, "4 Cd at 2.19–2.26 Å", 0.49], [12.8, -10.8, 0.1, "4 Cd at 2.28 Å", 0.01, "between the dislocations"], [-3.3, 3.5, 6.2, "3 Cd at 2.13–2.16 Å", -0.17], [-1.7, -2.5, 2.9, "3 Cd at 2.12–2.15 Å", -0.35]]}, "structures_in_r²SCAN": {"about": "Of the main states. Atoms are given in Å from the guest, with z along the line, and at the core y normal to {111}. The crystal's nearest neighbours are 2.84 Å apart. A Löwdin charge depends on its basis, and suits only a comparison of the two places.", "clean_core": {"period_ang": 4.64, "in_9.27_ang_of_line": {"rings_of_3_4_5_or_7_atoms": {"5": 2, "7": 4}, "atoms_without_their_four_usual_neighbours": {"Cd bonded to 1 Cd and 2 Te": 4}}, "shortest_and_longest_bonds_ang": {"Cd–Te": [2.79, 2.97], "Cd–Cd": [2.66, 2.66]}, "least_and_greatest_bond_angle_deg": [76, 154]}, "at_the_core": {"ang_from_the_core's_middle": 3.9, "side": "the extra half-plane's (compressed)", "clean_site's_Voronoi_volume_percent_over_the_crystal's": -9.7, "clean_site's_neighbours": {"Cd": 4}, "electron's_potential_energy_at_the_clean_site_over_the_far_atoms'_eV": 0.36, "nearest_atoms": "4 Cd at 2.21–2.27 Å", "ang_off_its_site": 0.29, "host_atoms_that_moved_over_0.3_bonds": 1, "Lowdin_charge_e": -1.25, "moment_added_to_the_cell_muB": 0.0, "atoms": ["O 0.00 0.00 0.00", "Cd 0.90 0.72 1.89", "Cd 0.91 0.78 -1.86", "Cd 0.02 -2.24 -0.06", "Cd -2.20 0.46 -0.29", "Cd -3.59 -1.32 1.62", "Te -1.50 -3.26 2.11", "Cd -3.41 -1.28 -2.05", "Te -1.37 -3.30 -2.31", "Te 3.62 0.04 -2.24", "Te 3.63 0.04 2.25", "Te 0.79 3.60 -2.18", "Te 0.82 3.55 2.30", "Te -2.99 3.14 0.18", "Te 2.51 -3.58 0.03", "Cd -2.79 0.59 3.37", "Te -0.23 0.09 -4.42", "Te -0.19 0.08 4.47", "Cd -0.55 4.59 0.08", "Cd 5.01 0.99 0.00"]}, "in_the_perfect_crystal": {"nearest_atoms": "4 Cd at 2.28 Å", "ang_off_its_site": 0.0, "host_atoms_that_moved_over_0.3_bonds": 0, "Lowdin_charge_e": -1.21, "moment_added_to_the_cell_muB": 0.0, "relaxation_volume_from_the_cell's_pressure_ang3": -53.8, "atoms": ["O 0.00 0.00 0.00", "Cd 0.00 -2.28 0.00", "Cd 2.15 0.76 0.00", "Cd -1.07 0.76 -1.87", "Cd -1.07 0.75 1.87", "Te -1.29 3.62 2.24", "Te 1.27 -3.64 -2.22", "Te -1.29 3.62 -2.24", "Te -3.84 0.01 2.24", "Te -3.84 0.01 -2.24", "Te 3.86 0.01 -2.22", "Te 1.28 -3.64 2.22", "Te 3.86 0.01 2.22", "Te 2.59 3.63 0.00", "Te -2.56 -3.65 0.00", "Te -0.02 0.01 -4.48", "Te -0.02 0.01 4.48"]}}, "run_times": ["r²SCAN relaxation of the host alone in the dipole's cell, with a search for lower electronic states, in our DFT code (624 atoms): 90 s on one H100.", "a search of a defect's sites and shapes, with the learned potential PET-MAD, 2 runs (576 to 624 atoms): 151 to 430 s each on 16 vCPUs (AMD EPYC 9755, Intel Xeon).", "r²SCAN relaxation of the defect in the dipole's cell, with a search for lower electronic states, in our DFT code, 27 runs (624 atoms): 85 to 601 s each on one H100.", "relaxations with a learned potential, and not DFT, 8 runs (576 to 624 atoms): 5 to 18 s each on one shared H100.", "r²SCAN relaxation of the host after the guest has left, in the dipole's cell, with a search for lower electronic states, in our DFT code, 6 runs (624 atoms): 105 to 183 s each on one H100.", "HSE06 single point of the defect in the dipole's cell, with a search for lower electronic states, in our DFT code, 2 runs (624 atoms): 228 to 234 s each on one H100.", "HSE06 single point of the host alone in the dipole's cell, with a search for lower electronic states, in our DFT code (624 atoms): 216 s on one H100.", "r²SCAN relaxation of carriers that the clean core traps, in the dipole's cell, with a search for lower electronic states, in our DFT code, 7 runs (624 atoms): 167 to 563 s each on one H100.", "HSE06 single point of carriers that the clean core traps, in the dipole's cell, with a search for lower electronic states, in our DFT code, 2 runs (624 atoms): 215 to 216 s each on one H100.", "dielectric-dependent r²SCAN hybrid single point of the defect in the dipole's cell, with a search for lower electronic states, in our DFT code (624 atoms): 321 s on one H100.", "dielectric-dependent r²SCAN hybrid single point of the host alone in the dipole's cell, with a search for lower electronic states, in our DFT code (624 atoms): 301 s on one H100.", "r²SCAN relaxation of the host alone in the perfect supercell, with a search for lower electronic states, in our DFT code (576 atoms): 61 s on one H100.", "r²SCAN relaxation of the defect in the perfect supercell, with a search for lower electronic states, in our DFT code, 8 runs (576 atoms): 62 to 232 s each on one H200.", "r²SCAN relaxation of the defect in the perfect supercell, with a search for lower electronic states, in our DFT code, 2 runs (576 atoms): 76 to 87 s each on one H100.", "HSE06 single point of the defect in the perfect supercell, with a search for lower electronic states, in our DFT code (576 atoms): 170 s on one H100.", "HSE06 single point of the host alone in the perfect supercell, with a search for lower electronic states, in our DFT code (576 atoms): 135 s on one H200.", "HSE06 single point of the defect in the perfect supercell, with a search for lower electronic states, in our DFT code (576 atoms): 150 s on one H200.", "dielectric-dependent r²SCAN hybrid single point of the defect in the perfect supercell, with a search for lower electronic states, in our DFT code (576 atoms): 238 s on one H100.", "dielectric-dependent r²SCAN hybrid single point of the host alone in the perfect supercell, with a search for lower electronic states, in our DFT code (576 atoms): 201 s on one H200."]}